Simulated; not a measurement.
{"formula": "SrCa2O3", "space_group": "P-3m1", "property": "point defect", "of": {"defect": "La on Ca's site"}, "method": {"name": "HSE06 supercell at one k-point, with the atoms held where r²SCAN left them after a search in PBEsol, and corrected for its size", "program": "VASP 6.6.1, with our DFT code for the band gap and the permittivities, and pydefect 0.10.1 for the correction"}, "notes": ["Charges from +1 to −1 were calculated, in a supercell of 54 atoms whose images lie 10.4 Å apart. There, at one mean-value k-point, away from Γ, VASP relaxed nine defect structures with PBEsol, and then, with r²SCAN, the best at each charge that the defect held. A relaxation stops, often at its first step in the second functional, once it is predicted to gain under 4 meV more in the first or 8 meV in the second, and that gain is counted. One that runs out of steps may have up to 50 meV left. The size correction (after Kumagai and Oba) uses a static permittivity of 15.2 to 15.3 by axis.", "Only the nearest neighbours are listed, so longer bonds may be left out.", "The remaining notes are on the crystal's structure and ground state.", "The gap in r²SCAN is typically 20 to 30% too narrow, by our tests."], "caution": "Some of these results are doubtful; see the notes after them.", "values": {"host_band_gap_eV": 5.0, "stable_charges": [1, 0], "transition_levels": [{"charges": "+1/0", "above_valence_band_eV": null, "below_conduction_band_eV": null}]}, "structure": {"cell": {"a": 3.474, "c": 8.536}, "sites": [["Sr", "1a", 0, 0, 0], ["Ca", "2d", "1/3", "2/3", 0.3401], ["O", "1b", 0, 0, 0.5], ["O", "2d", "1/3", "2/3", 0.8198]], "relaxed_in": "r²SCAN", "starting_structure": "a calculated one from the Open Quantum Materials Database"}, "ground_state": {"method": "r²SCAN", "program": "our DFT code", "energy_above_hull_meV_per_atom": 25, "magnetic_order": "none"}, "notes_on_the_results": {"notes": ["VASP then ran HSE06 on two of the defect's structures and on the perfect cell, with the atoms held. Those are the states that were stable in r²SCAN or might become so, with any other spin that lay lowest in PBEsol but that neither of the two could hold, and the hybrid hasn't tested any other charge. The valence-band top is the perfect cell's highest level, moved by r²SCAN's step from its k-point to the true top, and the gap of 5.0 eV is HSE06's by our DFT code.", "A carrier is widely spread in the hybrid. In so small a cell its exchange with itself and the size correction then make its level too deep, so that isn't settled.", "As the Fermi level rises through the gap, the defect's charge goes from +1 to 0. (+1/0) isn't settled, and came out 4.87 eV above the valence-band top and 0.13 eV below the conduction-band bottom. No negative state was found to be stable in the gap.", "Counting from the valence-band top, the study from r²SCAN's energies, in the same gap, has (+1/0) shallow, about 0.032 eV from the conduction-band bottom by a hydrogen-like model.", "At a charge of +1, it has 6 O at 2.43 Å, where Ca had 6 O at 2.43 Å. At a charge of 0, with one unpaired electron and 33% of the atoms' spin on one La and four Sr, it has 6 O at 2.43 Å, where Ca had 6 O at 2.43 Å.", "At a charge of 0 a carrier has a wide orbital, which in so small a cell gains up to 0.16 eV too much by exchange with itself, so it may be bound that much less.", "Where La has a partly filled d or f shell, its levels are less sure, since its structures and spins come from semilocal functionals, and a hybrid too can misplace such a shell. At a charge of −1 the extra electrons spread widely from each of the search's usual starting structures that settled in PBEsol, whose conduction band lies too low. So three distorted starting structures were relaxed again at a k-point where that band lies 0.56 eV higher. None gave a settled structure with those electrons localised in the gap. A DX centre isn't ruled out.", "HSE06 often makes so wide a gap too narrow, by a few tenths of an eV or, in the widest, by over 2 eV, so levels may lie further from one edge or both than is given, and one just inside the true gap may be missed."], "on_the_method": {"known_error": "Twenty donors' levels were 0.13 eV from measured ones on average, but the eight deeper than 0.1 eV were 0.3 off and the worst 1.2."}}, "run_times": {"this_property": ["Our DFT code, r²SCAN single point (6 atoms, 144 k-points): 4 s on 4 vCPUs (AMD EPYC).", "Our DFT code, HSE06 single point with band energies (6 atoms, 81 k-points, bands at 1 k-point): 15 s on 16 vCPUs (AMD EPYC).", "Our DFT code, r²SCAN single point with band energies (6 atoms, 243 k-points, bands at 4 k-points): 5 s on 4 vCPUs (AMD EPYC).", "Our DFT code, r²SCAN DFPT Γ-point phonons, permittivity and Born charges with their ground state (6 atoms, 144 k-points, further k-points of its own for the field's response): 31 s on 4 vCPUs (AMD EPYC).", "pydefect, finite-size charge corrections, 10 runs: 2 s each on 4 vCPUs (AMD EPYC), summing to 20 s.", "Its runs, timed or not, include those on the perfect crystal, and the semilocal search for the defect's structures."]}}